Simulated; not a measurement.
{"formula": "MgW2O6", "space_group": "Pmn2_1", "property": "band gap", "method": {"name": "HSE06, without phonons or spin–orbit coupling", "program": "dft", "known_error": "In our one test on a magnet of a 4d or 5d metal HSE06's gap was about 2 eV wider than the measured one, and in 44 magnetic insulators of 3d metals it missed by 0.7 eV on average."}, "notes": ["Those differ slightly, which adds to the error of any difference between the runs, and can by itself fail a check.", "HSE06's band edges were sought on its k-mesh, at points where the ground state's bands lie at or near their edges, and where its own levels pointed to a narrower gap. So a place that symmetry doesn't fix is usually taken from those bands, and is only rough.", "Spin–orbit coupling, which is left out, may change this gap.", "An atomic sphere holds only a third to three quarters of a 4d or 5d ion's spin.", "Coordinates of k are in the reciprocal axes of the conventional cell.", "The remaining notes are on the crystal's structure and ground state.", "The gap in r²SCAN+U may be too narrow, but a U on Mo or W can also open a gap in a crystal that is really a metal.", "The magnetic orders were compared without spin–orbit coupling, which is strong on W, and can change which is lowest.", "r²SCAN+U can choose the wrong magnetic order, or give one to a crystal that really has none.", "A U can give moments to a compound with one d electron that really has none, as it does the metal SrVO₃, and VO₂, whose ions really pair."], "caution": "Some of these results are doubtful; see the notes after them.", "structure": {"cell": {"a": 7.517, "b": 5.439, "c": 5.093}, "sites": [["Mg", "2a", 0, 0.1779, 0], ["W", "4b", 0.2463, 0.7412, 0.0185], ["O", "2a", 0, 0.2707, 0.387], ["O", "2a", 0, 0.7946, 0.1304], ["O", "4b", 0.1824, 0.4463, 0.8584], ["O", "4b", 0.1914, 0.9839, 0.7499]], "relaxed_in": "r²SCAN+U (U = 3 eV on W)", "starting_structure": "a calculated one from the Alexandria database"}, "values": {"band_gap_eV": 0.42, "gap_type": "indirect", "valence_top_at": "zone-boundary point k = (0.5, 0.5, 0)", "conduction_bottom_at": "near k = (0.08, 0.21, 0)", "least_direct_gap_eV": 0.77, "least_direct_gap_at": "zone-boundary point k = (0.5, 0.5, 0)", "band_gap_with_spin_orbit_eV": null, "sizes_of_the_largest_moments_within_atomic_spheres_μB": {"W": 0.36}}, "ground_state": {"method": "r²SCAN+U", "program": "dft", "energy_above_hull_meV_per_atom": 133, "band_gap_eV": 0.83, "band_gap_with_spin_orbit_eV": 0.72, "magnetic_order": "antiferromagnetic"}, "notes_on_the_results": {"notes": ["HSE06 can hold up moments and open a false gap in a compound of a 4d or 5d metal that is really a metal, as many ruthenates and molybdates are.", "HSE06 with spin–orbit coupling isn't set up here for magnets. The change that the coupling makes in r²SCAN+U would leave a gap of 0.31 eV, but what it does to this partly filled shell there needn't hold in HSE06.", "The remaining notes are on the crystal's structure and ground state.", "One compound that might be among its lowest competing phases, W₈O₂₁ (from the Materials Project, space group Pbam, with 116 atoms in its primitive cell), went uncalculated, so the energy above the hull may be too low.", "Against the structure on which the magnetic orders were first compared, the lowest one's relaxation strains the crystal by up to 1.4% and shifts atoms by up to 0.07 Å."]}, "run_times": {"this_property": ["HSE06 single point with band energies (18 atoms, 32 k-points, bands at 3 k-points, spin-polarised): 74 s on 16 vCPUs (AMD EPYC).", "PBEsol+U single point, 2 runs (18 atoms, 18 k-points, spin-polarised): 10 to 11 s each on 4 vCPUs (AMD EPYC).", "PBEsol+U search for the lowest filling of the orbitals (18 atoms, 18 k-points, spin-polarised, light settings): 53 s on 4 vCPUs (AMD EPYC).", "HSE06 single point with band energies (18 atoms, 32 k-points, bands at 3 k-points, spin-polarised): 2.7 min on 16 vCPUs (AMD EPYC).", "Together these used 68 vCPU-minutes."]}}